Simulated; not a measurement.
{"formula": "Tl3SeI", "space_group": "P6_3/mmc", "property": "Bader charges", "method": {"name": "r²SCAN+rVV10, with Bader's analysis of the density", "program": "our DFT code", "known_error": "In our tests on over 100 crystals, our DFT code's and VASP's mean charges of an element differed by 0.01 e in the median, and by about 0.3 e at most, in perchlorates, where our DFT code's match a calculation with all the electrons."}, "notes": ["A Bader charge is not an oxidation state: in a salt it's usually smaller, and in an alloy it also counts how the atoms share the space.", "Our own script averages the atoms' charges, and gives any maximum of the density on a bond between two like atoms of a non-metal or metalloid to those atoms.", "The values leave out spin–orbit coupling.", "The remaining notes are on the crystal's structure and ground state.", "Without spin–orbit coupling, the gap in r²SCAN+rVV10 of a halide of Tl or Pb is typically about 10% too narrow.", "With spin–orbit coupling a gap in r²SCAN+rVV10 is usually too narrow, so it needn't be nearer the real one than the gap without."], "structure": {"cell": {"a": 7.429, "c": 7.562}, "sites": [["Tl", "6h", 0.8219, 0.6438, 0.25], ["Se", "2a", 0, 0, 0], ["I", "2c", "1/3", "2/3", 0.25]], "relaxed_in": "r²SCAN+rVV10", "starting_structure": "a calculated one, made by putting other elements into a structure from the Materials Project or the Crystallography Open Database and relaxing it with the learned potential PET-OMat"}, "values": {"mean_charges_e": {"Tl": 0.5, "Se": -0.86, "I": -0.64}, "mean_basin_volumes_Å3": {"Tl": 32.7, "Se": 30.5, "I": 52.0}}, "ground_state": {"method": "r²SCAN+rVV10", "program": "our DFT code", "energy_above_hull_meV_per_atom": 38, "magnetic_order": "none"}, "run_times": {"this_property": ["Our DFT code, r²SCAN+rVV10 single point with Bader charges (10 atoms, 5×5×5 k-mesh): 15 s on 4 vCPUs (Intel Xeon)."]}}